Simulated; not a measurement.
{"material": "amorphous Ge₂₄Ag₉Te₆₇", "nominal_atomic_percent": {"Ag": 9.0, "Ge": 24.0, "Te": 67.0}, "how_its_cells_were_made": "The learned potential PET-MAD-S 1.6 cooled 6 melts of about 100 atoms (starting temperature 900 to 1000 K) at 6.9 to 7.8 K/ps, under 1 GPa and with its pressure corrected to DFT's, to 45% of their starting temperature, and then to 300 K in a few ps. VASP, in r²SCAN+rVV10 without spin, then relaxed each glass's atoms and volume at 0 K. The melts were cooled under a load, which was chosen to bring six trial glasses near their measured densities. So fast a quench leaves more disorder than a real glass has, and the composition may really crystallise or unmix.", "cells": 6, "density": {"method": "The volume that VASP's r²SCAN+rVV10 gave after the learned potential's quench.", "known_error": "It was about 4% under the measured density in 32 chalcogenide glasses and films.", "g_per_cm3": 5.88}, "thermal_conductivity": {"method": "Calculated by the harmonic theory of Allen and Feldman, in r²SCAN+rVV10 without spin, by our plane-wave PAW DFT code. That relaxed each cell's atoms again at its volume, to 0.003 eV/Å, and found its force constants by perturbation theory, at 420 eV and Γ. They were interpolated to 4×4×4 wavevectors, with the long-ranged forces of the Born charges. Those forces are left out in cells 1, 3, 4, 5 and 6, where the filled and empty levels at that k-point, which may be a defect's, lie within 0.5 eV, and the levels there are smeared by 0.05 eV. A mode's diffusivity sums its couplings to the others by the heat flux, and we gave that sum's delta function a Gaussian's standard deviation of 0.28 to 0.3 meV, which is four spacings of the lower half of the modes. The modes have Bose–Einstein statistics, and the structure is frozen at every temperature. Anharmonicity, the long free paths of sound waves, any electrons' heat and a film's interfaces are left out.", "known_error": "It usually reads low, and it failed its check on changes. For about 35 chalcogenide glasses and films at room temperature, it gave a median of about 0.75 of the measured value, and 0.6 to 1.15 for eight in ten. Most bulk selenides read about 0.7, as did Ge₂Sb₂Te₅, the best-measured film, while one laboratory's films and two Te-rich glasses mostly read high. It followed the changes among bulk Ge–Ga–Se glasses, but among like tellurides it did worse than assuming none. Other temperatures are unchecked, and many such glasses soften or crystallise below 600 K.", "numerical_tests": "In tests on about ten chalcogenide cells, another k-point moved the value at 300 K by up to 4%, and the recommended 500 eV by about 1% at most. Leaving out the Born charges' forces lowered it by 2 to 6%. VASP's force constants, with our own sum, gave 7% more in one cell. Twice the atoms moved GeSe₂'s by −1 ± 3%.", "at_300_k_w_per_m_k": 0.149, "its_standard_error_over_the_cells": 0.003, "by_cell_at_300_k_w_per_m_k": {"1": 0.161, "2": 0.151, "3": 0.143, "4": 0.143, "5": 0.155, "6": 0.143}, "thermal_diffusivity_at_300_k_mm2_per_s": 0.118, "by_temperature_w_per_m_k": {"100 K": 0.141, "150 K": 0.146, "200 K": 0.148, "250 K": 0.149, "300 K": 0.149, "400 K": 0.15, "500 K": 0.15, "600 K": 0.15}}, "minimum_thermal_conductivity": {"method": "Cahill and Pohl's formula, for comparison, with the speeds of sound from Voigt's averages of VASP's r²SCAN+rVV10 elastic constants. For those a learned potential proposed how the ions follow a strain.", "known_error": "It reads high. For about 35 chalcogenides, the value at 300 K was a median 1.3 times the measured one, and 1.1 to 2.1 for eight in ten. Such cells' Young's moduli average about 14% under the measured ones, so the speeds are probably a little low.", "longitudinal_and_transverse_speeds_km_per_s": [2.46, 1.29], "at_300_k_w_per_m_k": 0.27, "at_high_temperature_w_per_m_k": 0.28}, "thermodynamics": {"method": "Our harmonic sums over the same r²SCAN+rVV10 modes of our DFT code, at constant volume.", "known_error": "They weren't checked against measurements. They leave out anharmonicity, expansion, the glass transition and the configurational entropy.", "heat_capacity_j_per_g_k": {"100 K": 0.181, "150 K": 0.201, "200 K": 0.209, "250 K": 0.214, "300 K": 0.216, "400 K": 0.218, "500 K": 0.219, "600 K": 0.22}, "vibrational_entropy_at_300_k_j_per_k_and_mole_of_atoms": 48.4, "zero_point_energy_mev_per_atom": 18.7}, "vibrations": {"method": "Our sums over the same harmonic r²SCAN+rVV10 modes and Allen–Feldman diffusivities of our DFT code, with the cells pooled. A participation ratio is 1 where all atoms share a mode's energy equally.", "known_error": "They weren't checked against measurements. In four cells of various glasses, VASP's wavenumbers agreed within about 5 cm⁻¹ (root mean square). So small a cell describes the lowest band poorly, and overstates a localised mode's participation ratio.", "columns": ["per cent of the modes", "their mean diffusivity in mm²/s", "per cent of the conductivity at 300 K", "their mean participation ratio at Γ", "per cent of the infrared intensity at Γ, by the Born charges of cell 2"], "by_wavenumber_per_cm": {"0 to 20": [2.9, 0.465, 11.7, 0.32, 1.0], "20 to 40": [12.2, 0.26, 27.6, 0.44, 4.8], "40 to 60": [16.1, 0.19, 26.5, 0.48, 8.8], "60 to 80": [14.7, 0.14, 17.8, 0.45, 11.2], "80 to 100": [10.4, 0.077, 7.0, 0.31, 12.5], "100 to 120": [8.6, 0.045, 3.3, 0.22, 10.3], "120 to 140": [8.5, 0.04, 2.9, 0.2, 13.1], "140 to 160": [7.7, 0.027, 1.7, 0.16, 6.9], "160 to 180": [6.2, 0.015, 0.8, 0.09, 4.4], "180 to 200": [5.0, 0.008, 0.3, 0.06, 10.7], "200 to 220": [4.2, 0.007, 0.2, 0.05, 9.7], "220 to 240": [3.0, 0.005, 0.1, 0.04, 6.5], "240 to 260": [0.3, 0.005, 0.0, 0.03, 0.0], "260 to 280": [0.1, 0.0, 0.0, 0.02, 0.0]}}, "run_times": ["r²SCAN+rVV10 relaxation, perturbation theory and Allen–Feldman sums in our DFT code, 5 runs (98 to 102 atoms): 3,668 to 4,865 s each on 16 vCPUs (AMD EPYC).", "r²SCAN+rVV10 relaxation, perturbation theory with a field and Allen–Feldman sums in our DFT code (102 atoms): 4,907 s on 16 vCPUs (AMD EPYC)."]}